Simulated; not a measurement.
{"formula": "La5Ni2Au5", "space_group": "C2/m", "property": "Bader charges", "method": {"name": "r²SCAN, with Bader's analysis of the density", "program": "our DFT code", "known_error": "In our tests on over 100 crystals, our DFT code's and VASP's mean charges of an element differed by 0.01 e in the median, and by about 0.3 e at most, in perchlorates, where our DFT code's match a calculation with all the electrons."}, "notes": ["Sites are numbered by element in the order of the structure's list, and are given only where an element's atoms differ by 0.05 e or more.", "A Bader charge is not an oxidation state: in a salt it's usually smaller, and in an alloy it also counts how the atoms share the space.", "Our own script averages the atoms' charges, and gives any maximum of the density on a bond between two like atoms of a non-metal or metalloid to those atoms.", "Electrons between the atoms, as in an electride, count as an atom's unless the density has a maximum there.", "The values leave out spin–orbit coupling."], "structure": {"cell": {"a": 16.739, "b": 4.026, "c": 11.945, "beta": 132.66}, "sites": [["La", "2a", 0, 0, 0], ["La", "4i", 0.1034, 0, 0.4049], ["La", "4i", 0.1949, 0, 0.8116], ["Ni", "4i", 0.3726, 0, 0.7476], ["Au", "2d", 0, 0.5, 0.5], ["Au", "4i", 0.2526, 0, 0.3246], ["Au", "4i", 0.4252, 0, 0.1363]], "relaxed_in": "r²SCAN", "starting_structure": "a calculated one from the Alexandria database"}, "values": {"mean_charges_e": {"La": 1.51, "Ni": -0.54, "Au": -1.29}, "charges_of_unlike_sites_e": {"Au1": -1.17, "Au2": -1.2, "Au3": -1.45}, "mean_basin_volumes_Å3": {"La": 22.6, "Ni": 17.4, "Au": 29.7}}, "ground_state": {"method": "r²SCAN", "program": "our DFT code", "energy_above_hull_meV_per_atom": 43, "magnetic_order": "none"}, "run_times": {"this_property": ["Our DFT code, r²SCAN single point with Bader charges (12 atoms, 288 k-points): 31 s on 16 vCPUs (AMD EPYC)."]}}